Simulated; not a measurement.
{"formula": "Ta5VMo4", "space_group": "P4/mmm", "property": "plasma frequency and Fermi velocity", "method": {"name": "r²SCAN", "program": "The DFT code and BoltzTraP2 26.3.1", "known_error": "In our tests on 28 metals, its plasma frequencies missed the measured ones by 13% in the median and were mostly too high, most of all in the magnets Fe and FeSn, at 1.7 and 2.6 times the measured."}, "notes": ["BoltzTraP2 interpolated the bands from 7329 irreducible k-points. The sums over the Fermi surface are at 300 K, without spin–orbit coupling. The plasma frequency is Drude's, unscreened. All electrons are taken to have one mean free path λ, which isn't calculated. Correlations that make electrons heavier are left out.", "These are the figures of the magnetic order that is given, and can change much with that order.", "The remaining notes are on the crystal's structure and ground state.", "r²SCAN can give a metal moments that are too large, or that the real one lacks, and can choose the wrong order."], "values": {"plasma_frequency_eV": 5.27, "rms_fermi_velocity_1e5_m_per_s": 4.88, "resistivity_times_mean_free_path_1e-16_ohm_m2": 9.62, "lowest_plasma_frequency_eV": 4.07, "highest_plasma_frequency_eV": 5.78, "resistivity_times_mean_free_path_along_best_axis_1e-16_ohm_m2": 8.11, "resistivity_times_mean_free_path_along_worst_axis_1e-16_ohm_m2": 15.3}, "structure": {"cell": {"a": 3.219, "c": 16.007}, "sites": [["Ta", "1a", 0, 0, 0], ["Ta", "2g", 0, 0, 0.2006], ["Ta", "2g", 0, 0, 0.3994], ["V", "1d", 0.5, 0.5, 0.5], ["Mo", "2h", 0.5, 0.5, 0.1004], ["Mo", "2h", 0.5, 0.5, 0.3024]], "relaxed_in": "r²SCAN", "starting_structure": "a calculated one from the Alexandria database"}, "ground_state": {"method": "r²SCAN", "program": "dft", "energy_above_hull_meV_per_atom": 29, "magnetic_order": "antiferromagnetic"}, "notes_on_the_results": {"notes": ["The plasma frequency is 5.78 eV in the ab plane and 4.07 along c, with a root mean square of 5.27. On their own k-mesh, these sums have 0.74 states per eV and atom at the Fermi level.", "The resistivity times λ is 8.11 × 10⁻¹⁶ Ω m² in the ab plane and 15.3 along c, with a harmonic mean of 9.62."]}, "run_times": {"this_property": ["r²SCAN single point with band energies, 43 runs (20 atoms, 256 k-points, spin-polarised): from 23 s (bands at 30 k-points) to 2.6 min (bands at 320 k-points) on 16 vCPUs (AMD EPYC), summing to 62 min.", "BoltzTraP2, band interpolation and Boltzmann transport, 6 runs (20 atoms, 42 bands): from 6 s (30 irreducible k-points) to 88 s (2,772 irreducible k-points) on 4 vCPUs (AMD EPYC), summing to 2.4 min.", "BoltzTraP2, band interpolation and Boltzmann transport (20 atoms, 42 bands, 7,329 irreducible k-points): 6.6 min on 32 vCPUs (AMD EPYC).", "Together these used 20 vCPU-hours."]}}